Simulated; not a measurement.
{"material": "amorphous In₂O₃ on monolayer MoS₂", "family": "amorphous insulators on monolayer channels", "design": {"channel": "MoS2", "host": "In", "guest": null, "share": 0.1, "nitrogen": 0}, "what": "one periodic stack of partly crystallised In₂O₃ and monolayer MoS₂, with two interfaces", "formula": "In52Mo12H8O82S24", "method": "A stack is periodic, with one perfect trigonal prismatic sheet of 12 formula units between the two faces of a film of the insulator. The film was melted and quenched alone by the learned potential PET-MAD, with every mass set to 25 u, and four hydrogens on each face, which extra anions balance (two H₂O in an oxide). Restraints kept it within 21 Å, the anions apart, and each hydrogen on an anion near its face. That potential, with D3's dispersion, laid the sheet on the film and set the stack's height. Then r²SCAN+rVV10 relaxed its atoms for up to about eight steps at Γ, and r²SCAN at one other k-point lined up the sheet and the film's middle by the potentials at their atoms. The insulator's edges are medians over 6 cells of the glass alone, which PET-MAD quenched and r²SCAN relaxed. They are from PBE0 with 1/ε∞ of exact exchange, in one snapshot of PET-MAD's zero-point and 300 K vibrations. The sheet is cut from the 2H crystal, as r²SCAN+rVV10 relaxes that. Its edges are the free sheet's in HSE06, each moved as spin–orbit coupling moves r²SCAN's. The code is our DFT code, but for the crystal, the spin–orbit shifts and the glass's ε∞, which are VASP's.", "check_against_measurements": {"summary": "This method failed its check, against 20 barriers for holes by photoemission on MoS₂ and WS₂ of one or more layers. A change of insulator was 1.31 eV off (root mean square), where 0.5 was allowed and predicting no change gives 1.28. The values were 1.0 eV off, and the worst, one each of TiO₂ and ZnO, 2.5 eV. Three changes of channel on silica were 0.95 eV off, against 0.57. Six conduction edges by internal photoemission were from 0.4 eV too low to 1.4 eV too high. These figures are from before hydrogen was tethered to the anions in the melt. The channel's gap, which the barrier for electrons subtracts, is unchecked, as are the density, the permittivity and the bonds.", "properties": {}}, "caveats": ["The barriers rest on the dipoles of the film's faces, which the potential and the assumed amount of hydrogen set, and the standard errors leave that out. The potential feels no long-range field, and nothing keeps a film unpolarised. So a stack's barriers are for the film's middle, between faces whose own can differ by 2 eV. An insulator that is grown on a sheet may meet it quite differently, and its screening of the sheet's gap isn't included.", "A stack has a gap if r²SCAN gives it over 0.3 eV at its one k-point. The others are averaged in, and the mean is unsound if they are the majority.", "By our own rule, a cell is partly crystallised if its cations' strongest Bragg peak is over half a perfect crystal's. Glassy ones have 0.15 to 0.4 of it, and some lie between.", "The hybrid's gaps of these glasses can miss those of real films by about 2 eV either way. Silica's is 9.9 eV against a measured 8.9 (Afanas'ev and Stesmans, 2000).", "The quick quench leaves defects in some films, such as molecules of water, or silicon with under four anions."], "this_stack": {"electron_barrier_ev": -0.298, "hole_barrier_ev": 0.563, "r2scan_gap_at_one_k_point_ev": 1.898}, "mean_of_all_stacks": {"electron_barrier_ev": -0.743, "hole_barrier_ev": 1.008, "percent_with_a_gap": 100.0}, "partly_crystallised": true, "strongest_bragg_peak_of_the_cations": 0.634, "closest_pair_across_without_hydrogen": {"atoms": "S–O", "angstrom": 3.05}, "hydrogens_on_no_anion": 0, "oxygens_with_two_or_more_hydrogens": 0, "quench_ps": 15.3, "structure_from_learned_potential": {"lattice_angstrom": [[11.0, 0.0, 0.0], [-5.5, 9.526, 0.0], [0.0, 0.0, 25.284]], "sites_fractional": [["Mo", 0.1755, 0.6668, 0.0567], ["S", 0.8378, 0.3304, 0.9956], ["S", 0.8398, 0.3325, 0.1191], ["Mo", 0.3397, 0.9989, 0.058], ["S", 0.0069, 0.665, 0.9966], ["S", 0.0055, 0.6641, 0.1167], ["Mo", 0.1733, 0.1656, 0.058], ["S", 0.8388, 0.8325, 0.996], ["S", 0.839, 0.8321, 0.1193], ["Mo", 0.3408, 0.4981, 0.0572], ["S", 0.0065, 0.1642, 0.9962], ["S", 0.0061, 0.1666, 0.1192], ["Mo", 0.5035, 0.8301, 0.0581], ["S", 0.1742, 0.4985, 0.9954], ["S", 0.1747, 0.5006, 0.117], ["Mo", 0.5049, 0.3307, 0.0582], ["S", 0.1735, 0.9996, 0.9961], ["S", 0.1719, 0.9983, 0.1193], ["Mo", 0.6719, 0.6651, 0.0575], ["S", 0.3399, 0.3307, 0.9965], ["S", 0.3392, 0.3323, 0.1196], ["Mo", 0.8395, 0.9987, 0.0578], ["S", 0.5055, 0.6654, 0.9961], ["S", 0.5057, 0.6644, 0.1194], ["Mo", 0.6713, 0.1661, 0.0581], ["S", 0.3406, 0.8338, 0.9958], ["S", 0.3386, 0.8321, 0.1196], ["Mo", 0.8371, 0.4961, 0.0571], ["S", 0.5053, 0.1653, 0.9964], ["S", 0.5054, 0.1654, 0.12], ["Mo", 0.0059, 0.8332, 0.0572], ["S", 0.6705, 0.4975, 0.996], ["S", 0.6726, 0.4988, 0.1194], ["Mo", 0.0056, 0.3315, 0.0569], ["S", 0.67, 0.9976, 0.9978], ["S", 0.6716, 0.9983, 0.1185], ["O", 0.222, 0.4891, 0.3202], ["O", 0.1204, 0.4534, 0.7744], ["O", 0.2113, 0.9924, 0.6906], ["O", 0.0295, 0.3096, 0.8758], ["O", 0.7863, 0.0209, 0.8886], ["O", 0.0465, 0.0759, 0.2594], ["O", 0.8388, 0.9546, 0.3751], ["In", 0.261, 0.1459, 0.3985], ["In", 0.7774, 0.3225, 0.5018], ["O", 0.6016, 0.8179, 0.3126], ["In", 0.7819, 0.2566, 0.2842], ["O", 0.9284, 0.1792, 0.7311], ["In", 0.9107, 0.1384, 0.821], ["In", 0.9755, 0.5654, 0.6087], ["In", 0.4491, 0.2521, 0.5196], ["In", 0.6023, 0.8468, 0.8498], ["O", 0.2612, 0.813, 0.5069], ["O", 0.8988, 0.8655, 0.6995], ["O", 0.8212, 0.6136, 0.6379], ["O", 0.9564, 0.7372, 0.7772], ["In", 0.4703, 0.8917, 0.2791], ["O", 0.3556, 0.8143, 0.6615], ["In", 0.1468, 0.5878, 0.5031], ["O", 0.0156, 0.8135, 0.459], ["O", 0.7834, 0.9161, 0.7974], ["O", 0.4631, 0.6186, 0.5885], ["In", 0.876, 0.1458, 0.4084], ["O", 0.8862, 0.8037, 0.292], ["In", 0.4838, 0.5999, 0.7394], ["O", 0.9636, 0.6705, 0.3624], ["O", 0.1708, 0.2522, 0.6578], ["O", 0.9344, 0.091, 0.4825], ["In", 0.6199, 0.8104, 0.3983], ["In", 0.139, 0.9409, 0.5193], ["O", 0.5145, 0.9505, 0.5722], ["In", 0.2976, 0.2041, 0.8313], ["O", 0.7599, 0.4654, 0.4421], ["O", 0.4471, 0.1348, 0.7717], ["O", 0.1319, 0.9644, 0.3586], ["In", 0.8328, 0.5835, 0.2849], ["In", 0.8313, 0.3004, 0.7263], ["O", 0.466, 0.5868, 0.38], ["O", 0.0666, 0.7867, 0.5879], ["O", 0.4676, 0.1823, 0.6593], ["O", 0.0766, 0.3931, 0.2278], ["O", 0.5427, 0.0962, 0.3016], ["In", 0.1398, 0.2646, 0.4877], ["In", 0.9168, 0.823, 0.3848], ["In", 0.5229, 0.5067, 0.8551], ["O", 0.7247, 0.6965, 0.4267], ["In", 0.8316, 0.6418, 0.4898], ["O", 0.7236, 0.0494, 0.2417], ["In", 0.162, 0.3099, 0.7329], ["O", 0.3004, 0.5266, 0.6911], ["O", 0.9921, 0.4934, 0.6831], ["O", 0.2686, 0.4921, 0.484], ["O", 0.2734, 0.8084, 0.7602], ["O", 0.0469, 0.0194, 0.577], ["O", 0.0997, 0.1379, 0.7906], ["In", 0.1867, 0.8033, 0.3865], ["O", 0.1458, 0.6068, 0.4171], ["O", 0.3558, 0.3676, 0.2694], ["In", 0.593, 0.4821, 0.3979], ["In", 0.8351, 0.9716, 0.2903], ["In", 0.589, 0.1784, 0.8337], ["In", 0.4561, 0.5829, 0.2941], ["In", 0.2555, 0.1383, 0.6274], ["In", 0.1311, 0.2838, 0.2854], ["In", 0.8279, 0.7545, 0.8348], ["O", 0.7738, 0.9356, 0.6174], ["O", 0.3587, 0.9783, 0.4173], ["In", 0.5543, 0.1338, 0.3866], ["In", 0.2831, 0.8378, 0.5899], ["O", 0.64, 0.344, 0.5673], ["In", 0.2562, 0.4944, 0.4003], ["In", 0.1576, 0.6017, 0.2687], ["In", 0.544, 0.8143, 0.6248], ["O", 0.4931, 0.9605, 0.8575], ["O", 0.696, 0.3704, 0.2469], ["O", 0.6557, 0.7051, 0.8877], ["In", 0.6143, 0.1578, 0.611], ["O", 0.4287, 0.6492, 0.8181], ["O", 0.6459, 0.0159, 0.4166], ["O", 0.9386, 0.3382, 0.4474], ["O", 0.0426, 0.7164, 0.2361], ["In", 0.4029, 0.9894, 0.7101], ["O", 0.3244, 0.0517, 0.5671], ["In", 0.905, 0.8326, 0.6173], ["In", 0.0809, 0.9454, 0.7542], ["O", 0.3151, 0.0899, 0.244], ["In", 0.9229, 0.4714, 0.3888], ["In", 0.513, 0.3185, 0.7243], ["O", 0.1943, 0.9838, 0.8338], ["O", 0.0893, 0.3107, 0.5603], ["In", 0.9073, 0.1078, 0.5654], ["O", 0.3121, 0.3835, 0.8748], ["O", 0.936, 0.5327, 0.5267], ["O", 0.4595, 0.265, 0.3675], ["O", 0.7262, 0.4069, 0.7382], ["O", 0.3707, 0.3619, 0.7657], ["O", 0.4895, 0.4284, 0.4723], ["In", 0.4955, 0.2883, 0.2811], ["O", 0.5074, 0.7723, 0.4698], ["In", 0.4997, 0.6043, 0.5072], ["O", 0.1598, 0.2684, 0.401], ["In", 0.1148, 0.926, 0.2746], ["O", 0.6529, 0.5999, 0.7866], ["O", 0.928, 0.6913, 0.8878], ["O", 0.71, 0.6629, 0.5468], ["In", 0.7818, 0.9727, 0.7081], ["In", 0.256, 0.4431, 0.6103], ["In", 0.4809, 0.9457, 0.4842], ["O", 0.1824, 0.5986, 0.5872], ["O", 0.5094, 0.3017, 0.8625], ["O", 0.5847, 0.7966, 0.7039], ["O", 0.7952, 0.2145, 0.5678], ["In", 0.7965, 0.6202, 0.7214], ["O", 0.566, 0.171, 0.4783], ["O", 0.7779, 0.2218, 0.8067], ["In", 0.2785, 0.856, 0.8385], ["O", 0.628, 0.5241, 0.3144], ["O", 0.572, 0.5126, 0.6851], ["O", 0.3756, 0.6921, 0.2433], ["O", 0.9191, 0.1935, 0.3217], ["O", 0.2446, 0.1438, 0.4804], ["In", 0.1908, 0.6251, 0.7175], ["In", 0.6019, 0.4993, 0.6046], ["O", 0.661, 0.0997, 0.6869], ["O", 0.2527, 0.8093, 0.3072], ["O", 0.7441, 0.2943, 0.3626], ["O", 0.1795, 0.6601, 0.8767], ["In", 0.2157, 0.4962, 0.8473], ["O", 0.385, 0.3436, 0.5825], ["O", 0.9512, 0.4784, 0.3004], ["H", 0.0271, 0.7127, 0.1982], ["H", 0.2821, 0.1338, 0.2192], ["H", 0.7396, 0.0517, 0.204], ["H", 0.1159, 0.3936, 0.1937], ["H", 0.7738, 0.0777, 0.9145], ["H", 0.8762, 0.6712, 0.9203], ["H", 0.0819, 0.6365, 0.8819], ["H", 0.0609, 0.2753, 0.9048]]}, "structure_after_r2scan": {"lattice_angstrom": [[11.0, 0.0, 0.0], [-5.5, 9.526, 0.0], [0.0, 0.0, 25.284]], "sites_fractional": [["Mo", 0.1651, 0.5584, 0.0551], ["S", 0.8306, 0.2253, 0.9947], ["S", 0.8327, 0.2249, 0.1176], ["Mo", 0.3322, 0.8911, 0.0554], ["S", 0.9973, 0.5579, 0.9939], ["S", 0.9991, 0.5581, 0.1176], ["Mo", 0.1647, 0.0582, 0.0552], ["S", 0.8297, 0.7244, 0.9956], ["S", 0.8315, 0.7246, 0.1182], ["Mo", 0.3331, 0.3909, 0.055], ["S", 0.9971, 0.0568, 0.9933], ["S", 0.9989, 0.0586, 0.1175], ["Mo", 0.4978, 0.7235, 0.0564], ["S", 0.1661, 0.3915, 0.9937], ["S", 0.1665, 0.3906, 0.1155], ["Mo", 0.4984, 0.2242, 0.0557], ["S", 0.1649, 0.8907, 0.9936], ["S", 0.1664, 0.8929, 0.117], ["Mo", 0.6641, 0.5569, 0.0564], ["S", 0.3323, 0.2241, 0.9931], ["S", 0.3315, 0.2245, 0.117], ["Mo", 0.8313, 0.8918, 0.0562], ["S", 0.4992, 0.5579, 0.9939], ["S", 0.4972, 0.5563, 0.1181], ["Mo", 0.6643, 0.0572, 0.0563], ["S", 0.3333, 0.7247, 0.9936], ["S", 0.3304, 0.724, 0.1175], ["Mo", 0.8313, 0.392, 0.0563], ["S", 0.4992, 0.0582, 0.9938], ["S", 0.4976, 0.0573, 0.1179], ["Mo", 0.9984, 0.7246, 0.056], ["S", 0.6652, 0.3916, 0.994], ["S", 0.664, 0.3902, 0.118], ["Mo", 0.9981, 0.2237, 0.0552], ["S", 0.6634, 0.8898, 0.9948], ["S", 0.6642, 0.8904, 0.1183], ["O", 0.2283, 0.5239, 0.3203], ["O", 0.1205, 0.4765, 0.7748], ["O", 0.2112, 0.0158, 0.6911], ["O", 0.0298, 0.3268, 0.876], ["O", 0.7794, 0.0433, 0.8904], ["O", 0.0546, 0.1085, 0.2579], ["O", 0.8374, 0.9879, 0.3749], ["In", 0.2672, 0.1756, 0.4], ["In", 0.7796, 0.3515, 0.503], ["O", 0.6019, 0.8486, 0.3135], ["In", 0.7866, 0.2856, 0.2865], ["O", 0.9285, 0.2016, 0.7312], ["In", 0.9087, 0.1582, 0.8214], ["In", 0.9769, 0.5916, 0.6091], ["In", 0.4485, 0.2795, 0.5206], ["In", 0.6034, 0.8672, 0.8503], ["O", 0.2616, 0.8394, 0.506], ["O", 0.8966, 0.8875, 0.6984], ["O", 0.8216, 0.6362, 0.6382], ["O", 0.9586, 0.7594, 0.7762], ["In", 0.4735, 0.9258, 0.2804], ["O", 0.3543, 0.8388, 0.6612], ["In", 0.1457, 0.6125, 0.5027], ["O", 0.0184, 0.8431, 0.4587], ["O", 0.7865, 0.9369, 0.7987], ["O", 0.4653, 0.6435, 0.59], ["In", 0.8668, 0.179, 0.4074], ["O", 0.8904, 0.8366, 0.2919], ["In", 0.485, 0.6228, 0.7401], ["O", 0.9627, 0.7019, 0.3635], ["O", 0.1695, 0.275, 0.658], ["O", 0.9266, 0.1177, 0.4809], ["In", 0.6208, 0.8401, 0.3995], ["In", 0.1389, 0.9708, 0.5194], ["O", 0.5138, 0.9763, 0.5727], ["In", 0.2986, 0.226, 0.8309], ["O", 0.7629, 0.4931, 0.4406], ["O", 0.4474, 0.1591, 0.772], ["O", 0.131, 0.9978, 0.3591], ["In", 0.8372, 0.6169, 0.2869], ["In", 0.8317, 0.3225, 0.7267], ["O", 0.4694, 0.6178, 0.381], ["O", 0.0662, 0.8127, 0.5878], ["O", 0.4674, 0.2057, 0.6595], ["O", 0.0859, 0.4349, 0.2272], ["O", 0.5494, 0.1307, 0.3038], ["In", 0.132, 0.2926, 0.485], ["In", 0.9183, 0.8583, 0.3856], ["In", 0.5229, 0.5284, 0.8558], ["O", 0.7283, 0.7288, 0.4279], ["In", 0.8331, 0.6702, 0.4898], ["O", 0.7235, 0.0768, 0.2409], ["In", 0.162, 0.3331, 0.7332], ["O", 0.3011, 0.55, 0.6913], ["O", 0.993, 0.517, 0.6831], ["O", 0.2707, 0.5204, 0.484], ["O", 0.2764, 0.831, 0.7607], ["O", 0.0425, 0.0428, 0.5767], ["O", 0.0998, 0.1608, 0.7906], ["In", 0.1854, 0.8366, 0.3882], ["O", 0.1512, 0.6408, 0.4164], ["O", 0.3619, 0.4034, 0.2684], ["In", 0.5957, 0.516, 0.3989], ["In", 0.8418, 0.005, 0.2898], ["In", 0.5873, 0.1977, 0.8341], ["In", 0.4599, 0.6179, 0.2948], ["In", 0.255, 0.1618, 0.6283], ["In", 0.1377, 0.3176, 0.2847], ["In", 0.8318, 0.7726, 0.8358], ["O", 0.771, 0.9608, 0.6179], ["O", 0.3544, 0.0167, 0.4184], ["In", 0.5562, 0.1652, 0.3887], ["In", 0.2817, 0.8626, 0.5894], ["O", 0.6418, 0.3713, 0.5679], ["In", 0.2591, 0.5251, 0.4004], ["In", 0.1596, 0.6349, 0.2702], ["In", 0.5418, 0.8396, 0.6262], ["O", 0.4911, 0.9793, 0.8565], ["O", 0.7011, 0.401, 0.2511], ["O", 0.6615, 0.727, 0.8888], ["In", 0.6149, 0.1832, 0.6116], ["O", 0.4316, 0.6686, 0.8197], ["O", 0.636, 0.0375, 0.4183], ["O", 0.9542, 0.376, 0.4514], ["O", 0.0411, 0.7419, 0.2349], ["In", 0.402, 0.0123, 0.7108], ["O", 0.3238, 0.0778, 0.567], ["In", 0.8981, 0.8531, 0.6154], ["In", 0.0775, 0.9687, 0.7536], ["O", 0.3199, 0.1249, 0.2465], ["In", 0.9294, 0.5036, 0.3905], ["In", 0.514, 0.3426, 0.7243], ["O", 0.1932, 0.0062, 0.834], ["O", 0.0899, 0.3346, 0.5599], ["In", 0.9064, 0.1326, 0.5652], ["O", 0.312, 0.4034, 0.8761], ["O", 0.9358, 0.5616, 0.5268], ["O", 0.4681, 0.2992, 0.3687], ["O", 0.7274, 0.4293, 0.7364], ["O", 0.3713, 0.3857, 0.7662], ["O", 0.5002, 0.4617, 0.4746], ["In", 0.4984, 0.3217, 0.2823], ["O", 0.5102, 0.8009, 0.472], ["In", 0.4992, 0.6322, 0.5087], ["O", 0.1687, 0.301, 0.3993], ["In", 0.1195, 0.956, 0.2759], ["O", 0.6555, 0.6208, 0.7878], ["O", 0.9501, 0.7183, 0.8841], ["O", 0.7194, 0.6971, 0.549], ["In", 0.7813, 0.9959, 0.7078], ["In", 0.2556, 0.4664, 0.6103], ["In", 0.4808, 0.973, 0.4857], ["O", 0.1828, 0.6236, 0.5868], ["O", 0.5103, 0.3233, 0.8633], ["O", 0.5827, 0.8209, 0.7056], ["O", 0.7952, 0.2399, 0.5681], ["In", 0.7975, 0.6433, 0.7213], ["O", 0.5679, 0.2, 0.4793], ["O", 0.7758, 0.2415, 0.8065], ["In", 0.2742, 0.876, 0.839], ["O", 0.632, 0.557, 0.3153], ["O", 0.5739, 0.5381, 0.6857], ["O", 0.378, 0.7286, 0.244], ["O", 0.9285, 0.2243, 0.3186], ["O", 0.2434, 0.1757, 0.4816], ["In", 0.1914, 0.6483, 0.7178], ["In", 0.6035, 0.5261, 0.605], ["O", 0.6607, 0.1224, 0.6872], ["O", 0.2515, 0.8448, 0.3077], ["O", 0.7657, 0.2999, 0.3705], ["O", 0.1817, 0.6796, 0.8772], ["In", 0.2161, 0.5163, 0.8476], ["O", 0.3863, 0.3695, 0.5841], ["O", 0.9526, 0.5075, 0.3037], ["H", 0.024, 0.7387, 0.1972], ["H", 0.2807, 0.1701, 0.225], ["H", 0.7485, 0.0895, 0.2039], ["H", 0.1354, 0.4428, 0.1947], ["H", 0.7623, 0.1053, 0.9121], ["H", 0.9223, 0.7171, 0.9203], ["H", 0.0833, 0.6573, 0.8808], ["H", 0.07, 0.2935, 0.9024]]}, "definitions": "The barrier for holes is the channel's valence edge less the insulator's, and that for electrons is the insulator's conduction edge less the channel's. By our own rule, the glass's valence edge passes over one filled level for every 20 anions, which in oxides usually puts it 0.2 to 0.7 eV under the highest, and with nitrogen can put it further. Its conduction edge passes over up to as many empty levels that are spread over fewer than ten atoms.", "run_times": ["r²SCAN and HSE06 on the channel in our DFT code, 2 runs (3 to 12 atoms): 8 to 30 s each on 16 vCPUs (AMD EPYC, Intel Xeon).", "melt, quench and vibrations of the glass with PET-MAD, 6 runs (115 atoms): 1,498 to 3,510 s each on 4 vCPUs (AMD EPYC, Intel Xeon).", "r²SCAN relaxation of the glass in our DFT code, 6 runs (115 atoms): 99 to 531 s each on 16 vCPUs (AMD EPYC, Intel Xeon).", "levels of the glass in our DFT code, once with HSE06 and twice with dielectric-dependent PBE0, 6 runs (115 atoms): 359 to 813 s each on 16 vCPUs (AMD EPYC, Intel Xeon).", "melt and quench of the film with PET-MAD, 16 runs (142 atoms): 1,908 to 4,315 s each on 4 vCPUs (AMD EPYC).", "relaxation of the sheet on the film with PET-MAD and D3, 16 runs (178 atoms): 395 to 1,092 s each on 4 vCPUs (AMD EPYC).", "r²SCAN+rVV10 relaxation of the stack in our DFT code, 16 runs (178 atoms): 59 to 210 s each on 16 vCPUs (AMD EPYC, Intel Xeon)."]}